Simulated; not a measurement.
{"formula": "LiCrSi2O6", "space_group": "C2/c", "property": "Bader charges", "method": {"name": "r²SCAN+U (U = 1 eV on Cr), with Bader's analysis of the density", "program": "our DFT code", "known_error": "In our tests on over 100 crystals, our DFT code's and VASP's mean charges of an element differed by 0.01 e in the median, and by about 0.3 e at most, in perchlorates, where our DFT code's match a calculation with all the electrons."}, "notes": ["Sites are numbered by element in the order of the structure's list, and are given only where an element's atoms differ by 0.05 e or more.", "A Bader charge is not an oxidation state: in a salt it's usually smaller, and in an alloy it also counts how the atoms share the space.", "Our own script averages the atoms' charges, and gives any maximum of the density on a bond between two like atoms of a non-metal or metalloid to those atoms.", "The remaining notes are on the crystal's structure and ground state.", "In our tests on oxides, the gap in r²SCAN with a U missed measured ones by 0.5 eV on average, and was about as often too wide as too narrow.", "r²SCAN+U can choose the wrong magnetic order, or give one to a crystal that really has none."], "caution": "The crystal's structure or ground state is in some doubt; see the notes after the results.", "structure": {"cell": {"a": 9.579, "b": 8.604, "c": 5.282, "beta": 110.29}, "sites": [["Li", "4e", 0, 0.242, 0.25], ["Cr", "4e", 0, 0.5914, 0.25], ["Si", "8f", 0.2008, 0.0916, 0.7365], ["O", "8f", 0.1161, 0.4143, 0.1477], ["O", "8f", 0.1305, 0.2614, 0.6694], ["O", "8f", 0.1425, -0.0022, 0.4515]], "relaxed_in": "r²SCAN+U (U = 1 eV on Cr)", "starting_structure": "a calculated one from the Materials Project"}, "values": {"mean_charges_e": {"Li": 0.92, "Cr": 1.94, "Si": 3.34, "O": -1.59}, "charges_of_unlike_sites_e": {"O1": -1.52, "O2": -1.55, "O3": -1.7}, "mean_basin_volumes_Å3": {"Li": 3.4, "Cr": 7.7, "Si": 2.7, "O": 14.3}}, "ground_state": {"method": "r²SCAN+U", "program": "our DFT code", "energy_above_hull_meV_per_atom": 0, "magnetic_order": "antiferromagnetic", "kind_of_order_is_decided_in_this_method": false}, "notes_on_the_results": {"notes": ["The remaining notes are on the crystal's structure and ground state.", "The magnetic order is undecided, since the lowest states are too close to rank with confidence.", "The gap depends on the order: in r²SCAN+U and on the same k-points, another state, with a net moment of 3.0 μB per formula unit, has a gap that is 0.30 eV narrower."]}, "run_times": {"this_property": ["Our DFT code, r²SCAN+U single point with Bader charges (20 atoms, 196 k-points, spin-polarised): 36 s on 16 vCPUs (AMD EPYC)."]}}